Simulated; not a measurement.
{"formula": "Pu3PtIn3Ge2", "space_group": "P-62m", "property": "magnetic ground state among collinear orders", "method": {"name": "r²SCAN", "program": "dft", "known_error": "On compounds of Ce, Yb and the actinides in our tests, it told rightly whether a magnet has a net moment or is an antiferromagnet in 29 of 41, and gave moments to 30 of 43 that have no magnetic order."}, "notes": ["The moments are spins alone, and a site's is that within a sphere whose radius is about 0.4 of its atom's shortest bond.", "The values with spin–orbit coupling rest on a further run, with no atom moved and the spins started along c. All the others leave it out. A small change in an actinide's spin doesn't show that the coupling matters little.", "The polarisation is averaged over about 0.1 eV.", "A partly filled 5f shell has several states in r²SCAN, and a calculation can end in one that is up to 0.1 eV per atom above the lowest, with another gap and another ranking of the magnetic orders. In our tests, r²SCAN's volumes for metals with moments on plutonium ran from 6% too small to 10% too large.", "The moments on plutonium are the spins alone, without the orbital moment, which opposes the spin and is usually as large or larger. The real moments on plutonium, and their order, may be quite different, and in many such metals they vanish. With five 5f electrons plutonium's real moment is about 1 μB at most, and with six it is zero, so a larger spin here doesn't mean a larger real moment.", "The fillings of the 5f orbitals in these states weren't compared, so some of the difference between them may not be a coupling of the spins.", "DFT can miss strong correlation in the 5f bands of plutonium, so the real states at the Fermi level may be quite different.", "r²SCAN can give a metal moments that are too large, or that the real one lacks, and can choose the wrong order."], "caution": "Some of these results are doubtful; see the notes after them.", "structure": {"cell": {"a": 7.37, "c": 4.396}, "sites": [["Pu", "3f", 0.414, 0, 0], ["Pt", "1a", 0, 0, 0], ["In", "3g", 0.7577, 0, 0.5], ["Ge", "2d", "1/3", "2/3", 0.5]], "relaxed_in": "r²SCAN", "starting_structure": "a calculated one from the Open Quantum Materials Database"}, "values": {"magnetic_order": "ferromagnetic", "kind_of_order_is_decided_in_this_method": true, "net_moment_μB_per_formula_unit": 16.99, "magnetisation_T": 0.96, "site_moments_μB": {"Pu": 5.1, "Pt": 0.04, "Ge": -0.1}, "spin_polarisation_at_fermi_level_percent": 92, "with_spin_orbit": {"sizes_of_spin_moments_μB": {"Pu": 4.9}, "net_spin_moment_μB_per_formula_unit": 16.47}, "without_it_on_the_same_k_points": {"sizes_of_spin_moments_μB": {"Pu": 5.1}, "net_spin_moment_μB_per_formula_unit": 16.96}, "list_of_orders": [{"order": "parallel spins", "energy_meV_per_magnetic_atom": 0}, {"order": "spins opposed in 2/3 of the Pu–Pu pairs at 3.84 Å, none at 4.40 Å and 2/3 at 5.28 Å", "energy_meV_per_magnetic_atom": 37}, {"order": "spins opposed in 1/3 of the Pu–Pu pairs at 3.84 Å, none at 4.40 Å and 2/3 at 5.28 Å", "energy_meV_per_magnetic_atom": 44}, {"order": "spins opposed in none of the Pu–Pu pairs at 3.84 Å, half at 4.40 Å and none at 5.28 Å", "energy_meV_per_magnetic_atom": 49}]}, "ground_state": {"method": "r²SCAN", "program": "dft", "energy_above_hull_meV_per_atom": 0}, "notes_on_the_results": {"notes": ["By their coarse meshes of k-points, the list's energies can be several meV off.", "This is the lowest state found from nine collinear starts. The list's distances and energies, per Pu, are from rougher runs with fewer k-points, on the structure relaxed from parallel spins. With the two compared states relaxed and with the full k-points, the best other state lies 35 meV per Pu higher. The list leaves out further states, from +53 up."]}}